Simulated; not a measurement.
{"formula": "Ba2Co(AsO4)2", "space_group": "P-1", "property": "band gap and magnetic moments under pressure", "method": {"name": "r²SCAN+U (U = 2.3 eV on Co), from cells of slightly less and more volume with the shape and atoms relaxed, at 0 K", "program": "dft", "known_error": "In our tests of r²SCAN on nine mostly stiff crystals without moments, the gap's dE/d ln V was on average 1.0 eV from the measured one and its dE/dP 7 meV per GPa, though a soft crystal's error per GPa can be many times that, and those tests say nothing of a magnet's slopes."}, "notes": ["The remaining notes are on the crystal's structure and ground state.", "In our tests on oxides, the gap in r²SCAN with a U missed measured ones by 0.5 eV on average, and was about as often too wide as too narrow.", "r²SCAN+U can choose the wrong magnetic order, or give one to a crystal that really has none."], "caution": "Some of these results are doubtful; see the notes after them.", "structure": {"cell": {"a": 4.861, "b": 5.601, "c": 7.959, "alpha": 92.07, "beta": 85.92, "gamma": 82.98}, "sites": [["Ba", "2i", 0.2026, 0.3933, 0.7264], ["Co", "1a", 0, 0, 0], ["As", "2i", 0.3593, 0.1503, 0.2229], ["O", "2i", 0.2038, 0.2891, 0.0597], ["O", "2i", 0.2548, 0.8726, 0.2163], ["O", "2i", 0.2625, 0.3307, 0.3955], ["O", "2i", 0.2888, 0.8769, 0.8018]], "relaxed_in": "r²SCAN+U (U = 2.3 eV on Co)", "starting_structure": "a calculated one from the Open Quantum Materials Database"}, "values": {"gap_slope_with_pressure_meV_per_GPa": 2.8, "gap_slope_with_log_volume_eV": -0.15, "least_direct_gap_slope_with_log_volume_eV": -0.02, "log_moment_slope_with_log_volume": -0.01, "hydrostatic_bulk_modulus_GPa": 54.9}, "ground_state": {"method": "r²SCAN+U", "program": "dft", "energy_above_hull_meV_per_atom": 37, "band_gap_eV": 3.68, "magnetic_order": "antiferromagnetic"}, "notes_on_the_results": {"notes": ["With 2% less and more volume (steps of 0.02 in ln V), and the shape and atoms relaxed, in the same magnetic order, the pressure changes by +1.14 and −1.06 GPa, which is a bulk modulus of 54.9 GPa. Each 1% of volume changes a by 0.33%, b by 0.41% and c by 0.30%, and the angles too.", "The r²SCAN+U gap changes by +1 meV when squeezed and by −5 meV when stretched, so dE/d ln V is −0.15 eV and dE/dP is 2.8 meV per GPa. The two sides differ, so that slope is rough.", "The least direct gap changes by −2 meV when squeezed and by −3 meV when stretched, so its dE/d ln V is −0.02 eV and its dE/dP is 0.3 meV per GPa. The two sides differ, so that slope is rough.", "The integral of the spin density's size, which is 0.24 μB per atom, changes by +0.02% when squeezed and by −0.02% when stretched, so d ln m/d ln V is −0.01.", "A slope of under 1 eV in the volume is within the method's error, so even its sign is unsure.", "The remaining notes are on the crystal's structure and ground state.", "The crystal's relaxation moved far from the starting structure."]}, "run_times": {"this_property": ["r²SCAN+U relaxation in a fixed cell, 11 runs (26 atoms, 96 k-points, spin-polarised): from 51 s (2 steps) to 2.1 min (5 steps) on 16 vCPUs (AMD EPYC), summing to 18 min.", "r²SCAN+U single point with band energies, 3 runs (26 atoms, 96 k-points, spin-polarised): from 68 s to 86 s (both of those: bands at 79 k-points) on 16 vCPUs (AMD EPYC), summing to 3.8 min.", "Together these used 5.8 vCPU-hours."]}}